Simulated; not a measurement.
{"step": "Ir(CH2CHCH2)3* → Ir(CH2CHCH2)2(CH2CHCH)* + H*", "face": "IrSi(011)", "about": "Part of a network of reactions for the thermal atomic layer deposition of IrSi on itself. The slab was cut from the crystal at rev-vdW-DF2's lattice (a = 5.556, b = 3.295, c = 6.265 Å), and is 7.4 Å thick, with its lowest 50% of atoms held and Si outermost. In rev-vdW-DF2 it had the lowest surface energy, by only 1 to 3%, of 38 endings of 9 low-index faces that aren't polar, each in its smallest cell, at chemical potentials midway between those of the film's equilibria with its two neighbouring solids. In rev-vdW-DF2's tests of this slab with Cl, CO and an adatom, a finer k-mesh than the energies' moved an energy of adsorption by up to 0.03 eV (1.6%), and more held layers by 0.07 eV (4.1%), where the percentages are of those energies' mean size.", "method": "Plane-wave PAW DFT in our DFT code. rev-vdW-DF2 made the structures and vibrations, from starts that learned potentials proposed, and r²SCAN+rVV10, optB88-vdW and RPBE are single points on those structures. optB88-vdW is close kin to rev-vdW-DF2, so their agreement shows little, and RPBE has no dispersion, so it binds large fragments too weakly. A star marks what is adsorbed. Each fragment is alone in its cell on a clean face, where a film that grows is crowded and rough. Energies are electronic, with no zero-point energy unless they say so. The slab is Ir48Si48, with its lowest 48 atoms held, in a cell of 1.57 nm² by 27.5 Å, with a dipole correction. Its k-mesh is 2×2 shifted for structures and 2×2 shifted for energies, which are extrapolated from a Gaussian smearing of 0.2 eV. Each energy had a search for lower electronic states. rev-vdW-DF2's also tested for a magnet, and the other methods have spin only where it found one. Wavenumbers are with the slab held still, so by the reduced mass the stretch of a bond to one of its atoms is too low, by up to about half where that atom is much the lighter. Reactants and products are each at their lowest found, and apart, from runs that aren't among those timed here. For a metal complex that any cycle doses, a whole silane, H2, O2, O3 and N2O, that is only among the forms in which it lands from the gas. Free molecules and solids were relaxed in rev-vdW-DF2 too, in cells and meshes of their own, and each method has one cutoff for them and the slab. Atoms count as bonded within 1.22 times the sum of their covalent radii plus 0.1 Å, and hollows of different stacking aren't told apart.", "search": "The learned potential PET-MAD began 18 scans and 40 guesses with the bonds half made, and refined the lowest, which it also tried at 24 other places. Another learned potential climbed from 32 copies of the lowest tops. A second search began from a low pose of Ir(CH2CHCH2)3* that DFT had relaxed. DFT tried 5 of the lowest paths, and a lower one may exist. Moves between sites and conformers are taken to be faster than the step. One calculator jumped between all these structures, which is the likely cause of any warning on its trajectory's energy.", "known_errors": ["Against 15 barriers of small molecules on Ru, Rh, Ir and NiAl, derived from measurements (three are those of functionals that match molecular beams, one of them RPBE), the mean absolute error was 0.41 eV (46% of the mean size) in rev-vdW-DF2, 0.50 (55%) in r²SCAN+rVV10, 0.35 (39%) in optB88-vdW and 0.16 (18%) in RPBE. On average rev-vdW-DF2 put the 7 from the gas 0.56 eV (77%) too low, the 5 splittings on the surface 0.29 eV (31%) too low and the 3 recombinations 0.28 eV (22%) too high. In rev-vdW-DF2, 29 differences between them of over 0.2 eV (0.87 on average) were 58% off, and 86% had the right sign. So rev-vdW-DF2 missed our pass mark (0.2 eV and 25%, with differences under 50% off and 85% right in sign). RPBE met it. Trends between faces are barely tested. No measured case had a halogen, a precursor or a large ligand, or was on Mo or a silicide.", "In all 26 whole reactions that were checked against tabulated enthalpies (of metal halides, carbonyls and RuO₄), all four methods put the way from the gaseous precursor to the film too far uphill, by a mean 1.6 to 1.9 eV a molecule (47% to 57% of the mean size). Their spread doesn't show this error, and how it's shared among the steps is unknown.", "A random 162 steps were searched again on PET-MAD alone, about three times as hard and from another seed. In rev-vdW-DF2 its top was over 0.1 eV lower (about 14% of a typical barrier) in 24, and that much higher in 11. Only 10 of the lower ones were converged saddles that lead to the products, and those were at most 0.5 eV lower.", "As a test of the program alone, VASP made r²SCAN+rVV10 single points on the same structures for 1099 steps of smaller fragments without spin. Its barriers differed from our DFT code's by a mean 0.004 eV (0.6% of their mean size), and by at most 0.03."], "outcome": "The top is a saddle that was converged on DFT's forces, with a negative curvature along its mode. DFT relaxations from its two sides gave the structures before and after it. Those could stop at 0.05 eV/Å, so either may be a shelf and no true minimum.", "top_above_the_reactants_eV": {"rev-vdW-DF2": 0.99, "r²SCAN+rVV10": 1.03, "optB88-vdW": 1.11, "RPBE": 1.16, "range": "0.17 eV, 16% of their mean size (0.12 eV without RPBE)"}, "top_above_the_free_molecule_eV": {"rev-vdW-DF2": -1.3, "r²SCAN+rVV10": -1.6, "optB88-vdW": -1.29, "RPBE": 0.5, "range": "2.10 eV, 179% of their mean size (0.31 eV without RPBE)", "signs": "differ, but only by RPBE's"}, "reaction_energy_eV": {"rev-vdW-DF2": -0.99, "r²SCAN+rVV10": -1.4, "optB88-vdW": -0.7, "RPBE": -0.42, "range": "0.98 eV, 112% of their mean size (0.70 eV without RPBE)", "signs": "agree"}, "rates": {"about": "By transition-state theory, at kT/h over the highest in free energy of the top and the two sides, with no tunnelling, diffusion or count of equivalent paths. Where two fragments meet, a constant is per site, and is to be multiplied by both coverages. The adsorbate's atoms vibrate harmonically on a rigid slab, with imaginary modes and those under 50 cm⁻¹ raised to that, which understates the entropy of what is loosely bound.", "°C": [200, 300, 400], "forward": {"rev-vdW-DF2_zero_point_change_to_the_top_eV": -0.16, "rev-vdW-DF2_prefactor_over_the_top_at_300_°C_per_s": "5.4e+12", "log10_rate_constant_per_s": {"rev-vdW-DF2": [3.8, 5.4, 6.6], "r²SCAN+rVV10": [3.4, 5.1, 6.3], "optB88-vdW": [2.5, 4.4, 5.7], "RPBE": [2.0, 3.9, 5.3], "range": [1.8, 1.5, 1.3], "range_without_RPBE": [1.3, 1.0, 0.9]}}, "backward": {"rev-vdW-DF2_zero_point_change_to_the_top_eV": 0.03, "rev-vdW-DF2_prefactor_over_the_top_at_300_°C_per_s": "9.3e+12", "log10_rate_constant_per_s": {"rev-vdW-DF2": [-8.5, -4.7, -2.1], "r²SCAN+rVV10": [-13.2, -8.6, -5.4], "optB88-vdW": [-6.7, -3.3, -0.8], "RPBE": [-4.2, -1.2, 0.9], "range": [9.0, 7.4, 6.3], "range_without_RPBE": [6.5, 5.3, 4.6]}}, "from_the_gas": {"about": "Of an ideal gas that is trapped at every collision, and then either leaves or takes this step, on 15 sites a nm².", "collisions_per_site_and_s_at_10_Pa": [4500.0, 4100.0, 3800.0], "log10_chance_per_collision": {"rev-vdW-DF2": [0.0, 0.0, 0.0], "r²SCAN+rVV10": [0.0, 0.0, 0.0], "optB88-vdW": [0.0, 0.0, 0.0], "RPBE": [-10.5, -9.6, -9.0], "range": [10.5, 9.6, 9.0], "range_without_RPBE": [0.0, 0.0, 0.0]}}}, "in_rev-vdW-DF2": {"apart": {"Ir(CH2CHCH2)3*": "Ir to 1 Si; C to 1 Si", "Ir(CH2CHCH2)2(CH2CHCH)*": "Ir to 4 Ir and 2 Si; C to 1 Si (×4); C to 1 Ir", "H*": "H to 1 Ir"}, "along_the_path": {"before": {"eV_against_the_top_on_the_structures_mesh": -0.99, "parting_C7–H9_Å": 1.1, "bonded": "Ir to 1 Si; C to 1 Si"}, "top": {"eV_against_the_top_on_the_structures_mesh": 0.0, "parting_C7–H9_Å": 1.55, "bonded": "Ir to 1 Si; C to 1 Ir; H to 1 Ir; C to 1 Si"}, "after": {"eV_against_the_top_on_the_structures_mesh": -0.41, "parting_C7–H9_Å": 2.47, "bonded": "Ir to 1 Si; C to 1 Ir and 1 Si; H to 2 Ir; C to 1 Si"}}, "at_the_top": {"bonds_to_the_slab_Å": {"Ir1–Si(s)": [2.39], "C7–Ir(s)": [2.25], "H9–Ir(s)": [1.66], "C18–Si(s)": [1.92]}, "own_bonds_Å": {"Ir1–C2": 2.2, "Ir1–C5": 2.16, "C2–C5": 1.42, "Ir1–C7": 2.26, "C5–C7": 1.44, "Ir1–C10": 2.22, "Ir1–C13": 2.18, "C10–C13": 1.42, "Ir1–C15": 2.3, "C13–C15": 1.42, "Ir1–C21": 2.28, "C18–C21": 1.51, "Ir1–C23": 2.19, "C21–C23": 1.42}, "bader_charge_e": -0.8, "bader_charges_e": {"Ir1": 0.23, "C2": -0.12, "C5": -0.07, "C7": -0.22, "C10": -0.12, "C13": -0.07, "C15": -0.11, "C18": -0.61, "C21": -0.06, "C23": -0.1}, "work_function_eV": {"clean": 4.95, "with_it": 4.13}, "d_band_centre_of_the_bonded_atoms_when_clean_eV": -2.14, "largest_move_of_a_slab_atom_Å": 0.32, "wavenumbers_cm-1": "748i 40 49 82 98 129 144 173 180 215 225 272 282 303 320 336 341 364 385 401 435 465 549 563 600 602 687 742 785 806 827 869 871 892 910 930 941 947 950 960 970 975 1001 1033 1075 1107 1157 1174 1181 1205 1222 1230 1359 1370 1375 1384 1450 1454 1465 1469 1893 2902 2950 2978 3006 3015 3018 3027 3042 3047 3050 3072 3085 3101 3132", "structure_Å": "Ir1 0.00 0.00 2.64; C2 1.92 -1.06 2.50; H3 2.27 -1.01 1.46; H4 2.67 -0.80 3.25; C5 0.89 -1.96 2.87; H6 0.84 -2.37 3.88; C7 -0.22 -2.14 1.96; H8 -1.06 -2.69 2.41; H9 0.46 -3.07 0.92; C10 -1.83 1.24 2.74; H11 -1.64 2.07 3.43; H12 -2.33 1.52 1.81; C13 -2.08 -0.06 3.27; H14 -2.69 -0.77 2.70; C15 -1.37 -0.46 4.43; H16 -1.13 0.27 5.21; H17 -1.44 -1.50 4.76; C18 0.86 3.21 2.09; H19 -0.17 3.48 2.37; H20 1.52 3.98 2.53; C21 1.29 1.88 2.67; H22 2.26 1.53 2.28; C23 0.95 1.45 3.98; H24 1.68 0.92 4.59; H25 0.23 2.05 4.55; Si(s) -0.14 0.19 0.27; Ir(s) -0.31 -2.23 -0.29; Si(s) 1.07 3.34 0.19"}}, "run_times": ["a search for a fragment's poses with the learned potential PET-MAD (121 atoms): 1,123 s on 16 vCPUs (AMD EPYC).", "a search for a step's saddles with the learned potential PET-MAD, 2 runs (121 atoms): 1,085 to 1,655 s each on 16 vCPUs (AMD EPYC, Intel Xeon).", "rev-vdW-DF2 search for a saddle and its ends in our DFT code, with the learned potential PET-MAD choosing the steps, 3 runs (121 atoms): 341 to 1,839 s each on 16 vCPUs (AMD EPYC, Intel Xeon).", "rev-vdW-DF2 relaxation of a slab in our DFT code (96 atoms): 55 s on 16 vCPUs (AMD EPYC).", "rev-vdW-DF2 single point on a slab in our DFT code, with a search for lower electronic states, 3 runs (96 to 121 atoms): 26 to 740 s each on 16 vCPUs (AMD EPYC, Intel Xeon).", "r²SCAN+rVV10 single point on a slab in our DFT code, with a search for lower electronic states, 2 runs (96 to 121 atoms): 161 to 179 s each on 16 vCPUs (AMD EPYC).", "optB88-vdW single point on a slab in our DFT code, with a search for lower electronic states, 2 runs (96 to 121 atoms): 31 to 49 s each on 16 vCPUs (AMD EPYC).", "RPBE single point on a slab in our DFT code, with a search for lower electronic states, 2 runs (96 to 121 atoms): 26 to 42 s each on 16 vCPUs (AMD EPYC).", "searches for saddles and their ends with a learned potential, and not DFT (121 atoms): 23 s on one shared H100.", "rev-vdW-DF2 force constants of an adsorbate by finite differences in our DFT code, 5 runs (121 atoms): 723 to 1,979 s each on 16 vCPUs (AMD EPYC, Intel Xeon)."]}